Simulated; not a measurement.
{"formula": "BaAg2In3", "space_group": "C2/m", "property": "plasma frequency and Fermi velocity", "method": {"name": "r²SCAN", "program": "The DFT code and BoltzTraP2 26.3.1", "known_error": "In our tests on 28 metals, its plasma frequencies missed the measured ones by 13% in the median and were mostly too high, most of all in the magnets Fe and FeSn, at 1.7 and 2.6 times the measured."}, "notes": ["BoltzTraP2 interpolated the bands from 946 irreducible k-points. The sums over the Fermi surface are at 300 K, without spin–orbit coupling. The plasma frequency is Drude's, unscreened. All electrons are taken to have one mean free path λ, which isn't calculated. Correlations that make electrons heavier are left out."], "structure": {"cell": {"a": 18.49, "b": 4.662, "c": 11.415, "beta": 105.71}, "sites": [["Ba", "2a", 0, 0, 0], ["Ba", "4i", 0.1568, 0, 0.7033], ["Ag", "4i", 0.2011, 0, 0.1175], ["Ag", "4i", 0.3536, 0, 0.5399], ["Ag", "4i", 0.4753, 0, 0.222], ["In", "2d", 0, 0.5, 0.5], ["In", "4i", 0.0453, 0, 0.354], ["In", "4i", 0.2116, 0, 0.3751], ["In", "4i", 0.3329, 0, 0.0378], ["In", "4i", 0.3723, 0, 0.7991]], "relaxed_in": "r²SCAN", "starting_structure": "a calculated one from the Alexandria database"}, "values": {"plasma_frequency_eV": 3.72, "rms_fermi_velocity_1e5_m_per_s": 6.17, "resistivity_times_mean_free_path_1e-16_ohm_m2": 23.1, "lowest_plasma_frequency_eV": 2.3, "highest_plasma_frequency_eV": 4.79, "resistivity_times_mean_free_path_along_best_axis_1e-16_ohm_m2": 13.9, "resistivity_times_mean_free_path_along_worst_axis_1e-16_ohm_m2": 57.3}, "ground_state": {"method": "r²SCAN", "program": "dft", "energy_above_hull_meV_per_atom": 41, "magnetic_order": "none"}, "notes_on_the_results": {"notes": ["The plasma frequency is 4.79 eV along b, 3.63 at 17° from [10−1] and 2.30 at 11° from [101], with a root mean square of 3.72. On their own k-mesh, these sums have 0.36 states per eV and atom at the Fermi level.", "The resistivity times λ is 13.9 × 10⁻¹⁶ Ω m² along b, 24.8 at 16° from [10−1] and 57.3 at 12° from [101], with a harmonic mean of 23.1."]}, "run_times": {"this_property": ["r²SCAN single point with band energies, 8 runs (18 atoms, 120 k-points): from 15 s (bands at 56 k-points) to 1.8 min (bands at 473 k-points) on 16 vCPUs, summing to 7.5 min.", "BoltzTraP2, band interpolation and Boltzmann transport, 4 runs (18 atoms, 9 bands): from 2 s (56 irreducible k-points) to 7 s (946 irreducible k-points) on 4 vCPUs (AMD EPYC), summing to 15 s.", "Together these used 2.0 vCPU-hours."]}}